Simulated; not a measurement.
{"formula": "LiInTe2", "space_group": "I-42d", "property": "relaxed structure and ground state", "method": {"name": "r²SCAN0", "program": "dft", "in_general": "The crystal is relaxed with density functional theory in a plane-wave PAW code, using r²SCAN0, a hybrid of r²SCAN with a quarter of exact exchange, with spin. DFT starts from a learned potential's guess (PET-MAD or PET-OMat) where that lies near the starting structure, and from the starting structure too where the guess goes far. A few collinear magnetic orders are tried wherever a moment survives, and the relaxation keeps the starting symmetry unless such an order lowers it. All this is at 0 K, for perfectly ordered crystals, without zero-point energy, spin–orbit coupling, a Hubbard U or long-range dispersion forces. Here r²SCAN relaxes each crystal first and searches its magnetic orders. r²SCAN0 then relaxes it again on a coarser k-mesh, and its energy is corrected to the usual mesh by the change that r²SCAN shows between the two. In HSE06, where we tested it, that leaves an error of about 2 meV per atom in an insulator, and up to 20 in a metal. Where both functionals give a crystal no moments and a gap of over 0.15 eV, and r²SCAN shows that the coarser mesh displaces its structure, that is corrected in the same way.", "caveats": ["r²SCAN0 is meant for wide gaps. In our tests, those that it put under 5 eV were 0.8 eV too wide on average.", "Spin–orbit coupling, which is left out, may narrow this gap. In our tests on 257 tellurides, pooled over methods from PBE and r²SCAN to hybrids and G₀W₀, it took 0.2 eV off the gap in the median, and up to 0.6."]}, "values": {"volume_Å3_per_atom": 32.89, "density_g_per_cm3": 4.76, "formation_energy_eV_per_atom": -0.883, "band_gap_eV": 3.23, "least_direct_gap_eV": 3.23, "magnetic_order": "none"}, "structure": {"cell": {"a": 6.472, "c": 12.564}, "sites": [["Li", "4a", 0, 0, 0], ["In", "4b", 0, 0, 0.5], ["Te", "8d", 0.2467, 0.25, 0.125]], "relaxed_in": "r²SCAN0", "starting_structure": "a calculated one from the Materials Project", "before_relaxation": {"space_group": "I-42d", "cell": {"a": 6.487, "c": 12.648}, "sites": [["Li", "4a", 0, 0, 0], ["In", "4b", 0, 0, 0.5], ["Te", "8d", 0.2435, 0.25, 0.125]]}}, "notes_on_the_results": {"notes": ["Relaxed LiInTe₂: space group I-42d, 8 atoms in the primitive cell, 32.89 Å³ per atom, 4.76 g/cm³", "Neighbours: Li has 4 Te at 2.76 Å [LiTe₄ tetrahedron]. In has 4 Te at 2.79 Å [InTe₄ tetrahedron]. Te has 2 Li at 2.76 Å and 2 In at 2.79 Å.", "Formation energy: −0.883 eV per atom, from bcc Li (space group Im-3m), tetragonal In (space group I4/mmm) and trigonal Te (space group P3_121).", "Magnetism: no moments.", "r²SCAN had relaxed the crystal to 33.40 Å³ per atom.", "Band gap (r²SCAN0): 3.23 eV, direct, at Γ. Spin–orbit coupling, which is left out, may narrow this gap. In our tests on 257 tellurides, pooled over methods from PBE and r²SCAN to hybrids and G₀W₀, it took 0.2 eV off the gap in the median, and up to 0.6. On this structure r²SCAN's gap is 1.99 eV, and direct. r²SCAN0 is meant for wide gaps. In our tests, those that it put under 5 eV were 0.8 eV too wide on average."]}, "run_times": {"this_calculation": ["r²SCAN single point, 6 runs (8 atoms): from 4 s (16 k-points) to 12 s (147 k-points) on 4 vCPUs, summing to 49 s.", "r²SCAN relaxation, 3 runs (8 atoms): from 9 s (16 k-points, 4 steps) to 15 s (32 k-points, 5 steps) on 4 vCPUs (AMD EPYC), summing to 38 s.", "r²SCAN0 relaxation (8 atoms, 16 k-points, 4 steps): 53 s on 16 vCPUs (AMD EPYC).", "r²SCAN0 single point (8 atoms, 16 k-points): 15 s on 16 vCPUs (Intel Xeon).", "r²SCAN single point with band energies, 2 runs (8 atoms, 32 k-points): 4 s (bands at 3 k-points) and 9 s (bands at 39 k-points) on 4 vCPUs (AMD EPYC).", "r²SCAN0 single point with band energies (8 atoms, 32 k-points, bands at 1 k-point): 44 s on 16 vCPUs (Intel Xeon).", "Together these used 37 vCPU-minutes."]}}